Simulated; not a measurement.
{"material": "amorphous SiO₂/largely crystalline HfO₂ with an oxide layer of 50% Bi and 50% Zr", "family": "dipole layers between amorphous silica and largely crystalline hafnia", "design": {"dopant": "Bi", "codopant": "Zr", "share": 50}, "added_cations_1e14_per_cm2": {"Bi": 3.63, "Zr": 3.63}, "method": "Learned potentials made this structure. NEP89 quenched the two films, and PET-MAD relaxed them, and then, with every mass set to 25 u, melted the middle of the stack at 5000 K, held it at 3200 K for 4.5 ps, cooled it to 1400 K in 9 ps and then to 100 K, and relaxed it. r²SCAN at 500 eV (PAW, Γ point, dipole correction) then relaxed it for up to 12 steps, towards 0.12 eV/Å. Atoms tagged 0 stayed where the potentials put them, and those tagged 2 moved as one body. The undoped stacks' and crystalline oxides' values were calculated beforehand in the DFT code, with the same PAW files. A threshold shift is the vacuum step of a blank, which is the same stack with a layer of HfO₂, less this stack's.", "check_against_measurements": "This method missed its check: for six elements, differences between mean shifts were 0.32 V off, where 0.25 was allowed and predicting no change gives 0.44. That supports a large change's direction, and not its size. The other quantities are unchecked. No measured shift was compared for Bi. No measured shift was compared for Zr.", "limits": "There is no silicon channel, gate metal or fixed charge, and the layer was put at the interface by hand. The potentials have no explicit long-range electrostatics. PET-MAD's energies favour large dipoles more than r²SCAN's do, so it probably exaggerates differences between layers. The slab's free faces can set its gap. The melt's height is fixed by an assumed volume for each oxide, which the added thickness mostly repeats.", "note": "This is one small glass. Its step scatters from glass to glass by 0.6 to 1.2 V, depending on the layer, so only the mean of many is a prediction. A state's shares are as the DFT code divides it among the atoms, and another division would give other shares.", "zero_of_the_shifts": "The blank only adds HfO₂ to HfO₂, which should shift nothing, yet its vacuum step lies 0.26 ± 0.05 V from that of the stack with no layer, for an unknown cause. So the zero of these shifts is unsure by about that much, and those from the blank were mostly more negative than the measured ones.", "threshold_shift_of_all_cells_V": {"mean": -0.333, "standard_error": 0.068, "cells": 127, "mean_from_the_stack_with_no_layer": -0.069}, "r2SCAN": {"vacuum_step_hafnia_less_silica_eV": -0.207, "slab_gap_eV": 3.559, "highest_filled_state_shares": {"O": 0.95, "Si": 0.0, "Hf": 0.05, "Zr": 0.0, "Bi": 0.0}, "lowest_empty_state_shares": {"O": 0.44, "Si": 0.01, "Hf": 0.04, "Zr": 0.05, "Bi": 0.46}, "threshold_shift_V": -1.415, "largest_force_left_eV_per_angstrom": 0.082, "dopants": {"Bi": {"effective_coordination_number": 3.78, "oxygen_bond_angstrom": 2.187, "share_of_its_oxygens_on_Si": 0.27, "share_of_its_oxygens_on_Hf": 0.45}, "Zr": {"effective_coordination_number": 5.3, "oxygen_bond_angstrom": 2.097, "share_of_its_oxygens_on_Si": 0.25, "share_of_its_oxygens_on_Hf": 0.55}}, "Si_O_Si_bridges": 44, "oxygens_on_one_Si": 8, "O_O_bonds": 0}, "structure_from_the_learned_potentials": {"cell_angstrom": [10.5, 10.5, 29.0], "elements": "O Si O Si O O O Si Si Si Si O O O O O O O Si O O O O O O O O Si Si O O O Si Si Si Si O O O O O Si O Si Si O O Si O O O Si Si Si O O Si O O O O O O O O O O Si Si O O Si O O O O Hf O Hf O Hf O O O O O O O Hf O O O O Hf O Hf Hf Hf Hf Hf O O O O O O O O Hf Hf O O O O O O O O Hf Hf O O Hf O Hf O O Hf O Hf O Hf O O Hf O Hf O Hf Hf O Hf O O Zr O Zr O O O Zr O O O Bi O O O O O O Zr O Bi Bi Bi", "tags": "1110001101110111100011001101110100101100111100011110000000010000010000011221121111111212211212212211222212111121112221121222222221121121221211221111111111111111111111", "positions_angstrom": [[1.545, 7.314, 9.903], [3.236, 2.027, 12.117], [6.412, 2.404, 9.75], [8.991, 2.382, 6.167], [5.299, 9.043, 7.066], [9.316, 6.219, 5.081], [5.295, 9.664, 15.001], [9.065, 1.938, 11.171], [4.609, 7.704, 7.649], [7.727, 7.769, 15.656], [6.242, 2.524, 11.358], [1.846, 10.001, 9.829], [9.418, 9.768, 7.429], [10.356, 1.392, 11.87], [7.173, 5.285, 9.598], [9.085, 6.906, 15.999], [4.392, 5.156, 9.341], [3.86, 3.095, 7.955], [1.38, 1.75, 6.526], [6.755, 5.609, 5.074], [2.908, 3.477, 12.779], [4.541, 7.704, 9.284], [10.026, 8.776, 5.08], [5.055, 3.831, 5.815], [6.314, 4.084, 11.808], [8.725, 1.216, 9.76], [8.08, 2.36, 7.521], [4.496, 6.452, 10.325], [1.818, 5.898, 10.631], [3.24, 6.252, 11.365], [10.437, 7.407, 7.279], [7.603, 1.825, 12.005], [5.292, 5.45, 5.747], [2.692, 6.386, 6.098], [2.593, 0.801, 9.25], [8.342, 5.941, 8.707], [5.79, 6.58, 11.314], [9.716, 5.634, 9.52], [0.071, 2.704, 6.44], [8.96, 0.892, 5.463], [1.963, 4.609, 9.629], [1.021, 8.775, 10.444], [9.312, 3.528, 10.982], [9.664, 5.076, 11.038], [9.948, 10.167, 5.931], [8.339, 5.241, 7.266], [8.464, 3.611, 5.248], [7.473, 1.572, 8.79], [9.209, 9.92, 13.27], [8.404, 5.793, 11.835], [4.933, 1.865, 12.066], [4.161, 2.634, 6.432], [5.199, 0.071, 7.581], [8.218, 5.172, 5.647], [0.951, 0.298, 5.928], [2.693, 2.35, 5.761], [10.4, 7.28, 5.648], [2.547, 5.174, 7.191], [3.906, 0.121, 8.56], [10.059, 8.815, 9.753], [8.208, 7.57, 8.548], [5.4, 6.366, 7.114], [3.919, 6.022, 5.064], [6.625, 0.3, 8.289], [1.715, 1.569, 8.09], [2.876, 1.807, 10.513], [4.995, 1.237, 6.455], [9.597, 8.398, 8.279], [3.162, 4.442, 8.519], [3.12, 7.67, 6.992], [1.366, 6.71, 5.246], [6.928, 5.447, 11.194], [7.848, 3.565, 16.307], [1.865, 9.671, 23.932], [1.866, 6.173, 23.936], [4.056, 5.757, 15.037], [5.459, 4.344, 19.545], [1.863, 2.671, 23.932], [3.659, 0.261, 19.908], [10.328, 6.147, 20.245], [10.425, 1.172, 19.516], [3.932, 3.403, 18.666], [5.38, 8.441, 17.805], [5.618, 6.281, 20.268], [5.846, 2.474, 20.305], [4.27, 4.424, 21.922], [0.602, 5.511, 11.679], [9.52, 4.429, 21.921], [3.016, 7.922, 23.508], [5.521, 9.822, 20.327], [0.234, 9.719, 20.207], [9.523, 7.921, 21.923], [2.737, 8.164, 16.467], [3.012, 0.922, 23.505], [6.791, 0.924, 22.119], [5.964, 10.334, 16.768], [0.43, 9.671, 22.403], [5.681, 6.173, 22.407], [2.579, 4.588, 14.497], [9.617, 8.012, 19.706], [9.516, 0.928, 21.92], [1.545, 4.424, 22.118], [9.556, 9.675, 23.871], [9.554, 2.676, 23.872], [7.609, 4.424, 19.151], [9.558, 6.173, 23.878], [8.6, 2.014, 19.938], [2.565, 5.846, 17.508], [1.666, 9.61, 17.716], [9.592, 4.211, 19.651], [6.795, 4.424, 22.116], [10.237, 1.715, 14.982], [10.311, 0.212, 17.648], [7.978, 7.124, 18.747], [4.266, 0.923, 21.922], [7.117, 6.173, 23.935], [4.307, 9.674, 23.88], [0.533, 2.884, 20.348], [3.376, 2.133, 17.282], [8.262, 0.924, 23.504], [2.556, 3.269, 15.874], [4.307, 6.171, 23.876], [8.266, 7.922, 23.506], [1.55, 7.922, 22.116], [3.012, 4.421, 23.506], [7.114, 2.675, 23.933], [6.797, 7.922, 22.118], [5.677, 2.674, 22.406], [7.116, 9.672, 23.933], [7.052, 0.892, 19.74], [5.097, 1.859, 16.189], [5.678, 9.672, 22.407], [4.753, 0.674, 18.335], [7.943, 9.421, 19.823], [0.427, 2.674, 22.403], [5.602, 5.284, 17.758], [8.264, 4.424, 23.506], [1.541, 0.922, 22.116], [0.74, 6.332, 16.901], [0.429, 6.174, 22.406], [2.862, 9.159, 19.245], [6.332, 8.044, 19.502], [4.272, 7.929, 21.925], [4.304, 2.673, 23.875], [0.442, 0.564, 13.598], [0.368, 8.001, 18.023], [7.769, 5.463, 17.326], [0.773, 9.3, 14.729], [2.498, 0.901, 13.047], [7.372, 1.049, 15.051], [9.138, 1.638, 16.657], [7.626, 9.198, 16.382], [2.093, 1.088, 18.759], [1.08, 5.805, 14.964], [6.37, 2.93, 14.966], [7.387, 0.965, 17.76], [0.958, 8.858, 12.045], [9.99, 2.728, 18.042], [6.582, 6.692, 16.066], [9.86, 5.223, 17.832], [2.684, 0.256, 16.277], [4.283, 6.625, 16.823], [7.664, 8.025, 14.039], [7.052, 10.028, 13.481], [10.088, 7.946, 13.554], [3.108, 9.351, 14.693]]}, "structure_after_r2SCAN": {"cell_angstrom": [10.5, 10.5, 29.0], "elements": "O Si O Si O O O Si Si Si Si O O O O O O O Si O O O O O O O O Si Si O O O Si Si Si Si O O O O O Si O Si Si O O Si O O O Si Si Si O O Si O O O O O O O O O O Si Si O O Si O O O O Hf O Hf O Hf O O O O O O O Hf O O O O Hf O Hf Hf Hf Hf Hf O O O O O O O O Hf Hf O O O O O O O O Hf Hf O O Hf O Hf O O Hf O Hf O Hf O O Hf O Hf O Hf Hf O Hf O O Zr O Zr O O O Zr O O O Bi O O O O O O Zr O Bi Bi Bi", "tags": "1110001101110111100011001101110100101100111100011110000000010000010000011221121111111212211212212211222212111121112221121222222221121121221211221111111111111111111111", "positions_angstrom": [[1.582, 7.228, 9.79], [3.388, 1.793, 12.039], [6.506, 2.396, 9.734], [8.991, 2.382, 6.167], [5.299, 9.043, 7.066], [9.316, 6.219, 5.081], [5.678, 9.09, 14.851], [9.165, 1.789, 11.157], [4.609, 7.704, 7.649], [8.106, 7.167, 15.494], [6.335, 2.422, 11.341], [1.823, 9.936, 9.724], [9.418, 9.768, 7.429], [10.359, 1.068, 11.871], [7.163, 5.276, 9.583], [9.542, 6.405, 15.746], [4.398, 5.155, 9.318], [3.86, 3.095, 7.955], [1.38, 1.75, 6.526], [6.755, 5.609, 5.074], [3.095, 3.234, 12.703], [4.578, 7.693, 9.29], [10.026, 8.776, 5.08], [5.055, 3.831, 5.815], [6.303, 3.982, 11.787], [8.781, 1.13, 9.718], [8.08, 2.36, 7.521], [4.521, 6.428, 10.322], [1.84, 5.851, 10.592], [3.248, 6.227, 11.34], [10.437, 7.407, 7.279], [7.707, 1.758, 11.986], [5.292, 5.45, 5.747], [2.692, 6.386, 6.098], [2.577, 0.756, 9.22], [8.342, 5.941, 8.707], [5.809, 6.499, 11.328], [9.706, 5.551, 9.492], [0.071, 2.704, 6.44], [8.96, 0.892, 5.463], [1.975, 4.54, 9.625], [1.084, 8.68, 10.382], [9.538, 3.357, 10.958], [9.709, 4.936, 10.99], [9.948, 10.167, 5.931], [8.339, 5.241, 7.266], [8.464, 3.611, 5.248], [7.522, 1.537, 8.783], [9.507, 9.385, 13.32], [8.434, 5.576, 11.809], [5.064, 1.639, 11.954], [4.161, 2.634, 6.432], [5.199, 0.071, 7.581], [8.218, 5.172, 5.647], [0.951, 0.298, 5.928], [2.693, 2.35, 5.761], [10.4, 7.28, 5.648], [2.547, 5.174, 7.191], [3.906, 0.121, 8.56], [10.085, 8.738, 9.761], [8.208, 7.57, 8.548], [5.4, 6.366, 7.114], [3.919, 6.022, 5.064], [6.625, 0.3, 8.289], [1.715, 1.569, 8.09], [2.902, 1.726, 10.472], [4.995, 1.237, 6.455], [9.597, 8.398, 8.279], [3.162, 4.442, 8.519], [3.12, 7.67, 6.992], [1.366, 6.71, 5.246], [6.935, 5.343, 11.19], [8.29, 2.93, 16.16], [2.392, 8.967, 23.749], [2.393, 5.47, 23.754], [4.564, 5.25, 14.872], [5.929, 3.659, 19.402], [2.39, 1.967, 23.75], [4.119, -0.452, 19.752], [10.83, 5.456, 20.033], [10.911, 0.489, 19.377], [4.368, 2.751, 18.57], [5.842, 7.764, 17.665], [6.132, 5.594, 20.098], [6.346, 1.781, 20.124], [4.797, 3.72, 21.74], [0.623, 5.463, 11.62], [10.046, 3.725, 21.739], [3.543, 7.218, 23.325], [6.01, 9.135, 20.139], [0.744, 9.025, 20.031], [10.05, 7.217, 21.74], [3.218, 7.582, 16.264], [3.539, 0.218, 23.322], [7.318, 0.22, 21.937], [6.372, 9.749, 16.621], [0.957, 8.968, 22.22], [6.208, 5.469, 22.224], [3.005, 4.131, 14.502], [10.108, 7.337, 19.553], [10.043, 0.224, 21.737], [2.072, 3.72, 21.935], [10.083, 8.972, 23.688], [10.081, 1.972, 23.69], [8.077, 3.75, 18.982], [10.085, 5.469, 23.696], [9.091, 1.339, 19.778], [3.02, 5.192, 17.261], [2.108, 8.985, 17.546], [10.075, 3.521, 19.473], [7.322, 3.721, 21.934], [10.631, 1.184, 14.871], [10.751, -0.443, 17.502], [8.462, 6.452, 18.577], [4.793, 0.219, 21.74], [7.644, 5.469, 23.753], [4.834, 8.97, 23.698], [1.035, 2.209, 20.166], [3.8, 1.519, 17.168], [8.789, 0.22, 23.322], [3.042, 2.69, 15.76], [4.834, 5.467, 23.693], [8.793, 7.218, 23.324], [2.077, 7.219, 21.934], [3.539, 3.717, 23.324], [7.641, 1.971, 23.751], [7.324, 7.218, 21.936], [6.204, 1.97, 22.224], [7.643, 8.968, 23.75], [7.552, 0.206, 19.61], [5.534, 1.278, 16.099], [6.205, 8.968, 22.225], [5.168, 0.004, 18.172], [8.442, 8.736, 19.673], [0.954, 1.97, 22.221], [6.044, 4.615, 17.605], [8.791, 3.72, 23.323], [2.068, 0.219, 21.933], [1.177, 5.703, 16.782], [0.956, 5.47, 22.224], [3.324, 8.468, 19.047], [6.82, 7.359, 19.347], [4.799, 7.225, 21.743], [4.831, 1.969, 23.692], [0.728, 0.081, 13.408], [0.833, 7.364, 17.853], [8.209, 4.805, 17.193], [1.18, 8.857, 14.688], [2.719, 0.598, 12.9], [7.722, 0.444, 14.918], [9.563, 1.003, 16.538], [8.008, 8.586, 16.23], [2.549, 0.407, 18.628], [1.474, 5.331, 14.821], [6.775, 2.349, 14.85], [7.822, 0.322, 17.623], [1.161, 8.693, 11.974], [10.474, 2.072, 17.889], [7.038, 6.031, 15.927], [10.286, 4.558, 17.617], [3.144, -0.329, 16.145], [4.775, 6.034, 16.687], [7.95, 7.446, 13.885], [7.376, 9.444, 13.346], [10.471, 7.453, 13.613], [3.474, 8.815, 14.537]]}, "run_times": ["melt and quench of 2 cells with the learned potential PET-MAD, 64 runs (166 atoms): 2,964 to 5,564 s each on 4 vCPUs (AMD EPYC).", "r²SCAN relaxation, 128 runs (166 atoms): 110 to 725 s each on 16 vCPUs (AMD EPYC, Intel Xeon).", "HSE06 single point, 4 runs (166 atoms): 494 to 808 s each on 16 vCPUs (AMD EPYC, Intel Xeon)."]}